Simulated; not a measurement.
{"fragment": "CH3CCH2N(CH3)CH3", "formula": "C5H11N", "face": "NiAl(110)", "about": "Part of a network of reactions for the thermal atomic layer deposition of NiAl on itself. The slab was cut from the crystal at rev-vdW-DF2's lattice (a = 2.881 Å), and is 6.2 Å thick, with its lowest 50% of atoms held and Al and Ni outermost. In rev-vdW-DF2 it had the lowest surface energy of 8 endings of 5 low-index faces that aren't polar, each in its smallest cell, at chemical potentials midway between those of the film's equilibria with its two neighbouring solids. In rev-vdW-DF2's tests of this slab with Cl, CO and an adatom, a finer k-mesh than the energies' moved an energy of adsorption by up to 0.02 eV (1.2%), a wider cell (where the site was the same) by 0.01 eV (1.1%), and more held layers by 0.04 eV (2.9%), where the percentages are of those energies' mean size.", "method": "Plane-wave PAW DFT. rev-vdW-DF2 made the structures and vibrations, from starts that learned potentials proposed, and r²SCAN+rVV10, optB88-vdW and RPBE are single points on those structures. optB88-vdW is close kin to rev-vdW-DF2, so their agreement shows little, and RPBE has no dispersion, so it binds large fragments too weakly. A star marks what is adsorbed. Each fragment is alone in its cell on a clean face, where a film that grows is crowded and rough. Energies are electronic, with no zero-point energy unless they say so. The slab is Al32Ni32, with its lowest 32 atoms held, in a cell of 0.94 nm² by 22.5 Å, with a dipole correction. Its k-mesh is 2×2 shifted for structures and 3×3 for energies, which are extrapolated from a Gaussian smearing of 0.2 eV. Each energy had a search for lower electronic states. rev-vdW-DF2's also tested for a magnet, and the other methods have spin only where it found one. Free molecules and solids were relaxed in rev-vdW-DF2 too, in cells and meshes of their own, and each method has one cutoff for them and the slab. Atoms count as bonded within 1.22 times the sum of their covalent radii plus 0.1 Å, and hollows of different stacking aren't told apart. Wavenumbers are with the slab held still, so by the reduced mass the stretch of a bond to one of its atoms is too low, by up to about half where that atom is much the lighter.", "search": "The learned potential PET-MAD relaxed 112 starts, which were made by docking it at random sites. It then tried 96 changes to the lowest. Another learned potential relaxed 144 more starts. DFT relaxed 5 of the proposed structures.", "known_errors": ["Against 9 binding energies of H, O and small molecules on Ru, Rh and Ir, derived from measurements, the mean absolute error was 0.33 eV (29% of the mean size) in rev-vdW-DF2, 0.49 (43%) in r²SCAN+rVV10, 0.33 (29%) in optB88-vdW and 0.29 (25%) in RPBE. In rev-vdW-DF2, all of them were too strong. RPBE's error is mostly that of NH₃ and two alkanes, which it binds too weakly or not at all. In rev-vdW-DF2, 7 differences between them of over 0.2 eV (0.61 on average) were 25% off, and 100% had the right sign. So rev-vdW-DF2 missed our pass mark (0.2 eV and 25%, with differences under 50% off and 85% right in sign). Trends between faces are barely tested. No measured case had a halogen, a precursor or a large ligand, or was on Mo or a compound.", "A random 75 early fragments were searched again, about three times as hard and from another seed. In rev-vdW-DF2 that found a state over 0.1 eV lower (3% of a mean formation energy) in 6 of them, by at most 0.8 eV. The larger ones among them had had about 50 to 65 starts on PET-MAD, where later ones have 112."], "first_starts_that_became_something_else_on_PET-MAD": {"CH3CHCHN(CH3)CH3*": 2, "cyclo[C(CH3)CH2N(CH3)2]*": 2}, "formation_energy_eV": {"reaction": "5 CH4(g) + NH3(g) → CH3CCH2N(CH3)CH3* + 6 H2(g)", "rev-vdW-DF2": 4.44, "r²SCAN+rVV10": 4.95, "optB88-vdW": 4.35, "RPBE": 6.73, "range": "2.38 eV, 47% of their mean size (0.60 eV without RPBE)", "signs": "agree"}, "in_rev-vdW-DF2": {"bonded": "C to 1 Al and 1 Ni; N to 1 Al", "bonds_to_the_slab_Å": {"C5–Ni(s)": [2.04], "C5–Al(s)": [2.04], "N9–Al(s)": [2.13]}, "own_bonds_Å": {"C1–C5": 1.53, "C5–C6": 1.52, "C6–N9": 1.52, "N9–C10": 1.48, "N9–C14": 1.48}, "bader_charge_e": -1.03, "bader_charges_e": {"C1": 0.01, "C5": -0.76, "C6": 0.24, "N9": -1.1, "C10": 0.28, "C14": 0.28}, "work_function_eV": {"clean": 4.89, "with_it": 3.79}, "d_band_centre_of_the_bonded_atoms_when_clean_eV": -1.53, "largest_move_of_a_slab_atom_Å": 0.22, "wavenumbers_cm-1": "84 111 124 170 194 214 229 260 269 282 334 368 400 467 472 577 780 867 902 923 979 996 1045 1070 1091 1133 1152 1202 1258 1314 1353 1372 1393 1400 1404 1417 1424 1430 1439 1453 2726 2845 2847 2893 2912 2920 2922 2990 2996 3019 3028", "poses_and_their_eV_above_it_on_the_structures_mesh": [["C to 1 Al and 1 Ni; N to 1 Al", 0.0], ["C to 1 Al; C to 1 Al and 2 Ni; N to 1 Al", 0.27], ["C to 1 Al and 1 Ni; N to 1 Ni", 0.45]], "structure_Å": "C1 0.00 0.00 2.62; H2 -0.17 1.04 2.96; H3 0.02 -0.64 3.53; H4 1.03 -0.03 2.22; C5 -1.04 -0.51 1.63; C6 -2.35 -0.85 2.33; H7 -2.17 -1.09 3.40; H8 -2.84 -1.74 1.87; N9 -3.44 0.21 2.31; C10 -4.63 -0.31 3.01; H11 -4.41 -0.44 4.09; H12 -5.47 0.40 2.89; H13 -4.92 -1.28 2.59; C14 -3.01 1.45 2.99; H15 -2.10 1.84 2.50; H16 -3.80 2.20 2.92; H17 -2.78 1.24 4.05; Al(s) -0.43 -1.84 0.20; Ni(s) -1.29 0.56 -0.09; Al(s) -3.77 0.53 0.22"}, "run_times": ["a search for a fragment's poses with the learned potential PET-MAD (81 atoms): 766 s on 16 vCPUs (AMD EPYC).", "relaxations with a learned potential, and not DFT (81 atoms): 8 s on one shared H100.", "rev-vdW-DF2 relaxation of a slab, 6 runs (64 to 81 atoms): 23 to 129 s each on 16 vCPUs (AMD EPYC).", "rev-vdW-DF2 single point on a slab, with a search for lower electronic states, 3 runs (64 to 81 atoms): 11 to 237 s each on 16 vCPUs (AMD EPYC).", "r²SCAN+rVV10 single point on a slab, with a search for lower electronic states, 2 runs (64 to 81 atoms): 71 to 107 s each on 16 vCPUs (AMD EPYC).", "optB88-vdW single point on a slab, with a search for lower electronic states, 2 runs (64 to 81 atoms): 18 to 52 s each on 16 vCPUs (AMD EPYC, Intel Xeon).", "RPBE single point on a slab, with a search for lower electronic states, 2 runs (64 to 81 atoms): 17 to 33 s each on 16 vCPUs (AMD EPYC).", "rev-vdW-DF2 force constants of an adsorbate by finite differences in the DFT code, 3 runs (81 atoms): 407 to 537 s each on 16 vCPUs (AMD EPYC)."]}